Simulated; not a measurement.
{"property": "capture of carriers at a defect's level", "host": "monoclinic HfO₂", "formula": "HfO2", "space_group": "P2_1/c", "defect": "N on a site of O next to Si on a site of Hf", "symbol": "N_O–Si_Hf", "level": "(+3/+2)", "lies_on": "site 2 of O's 2 kinds (3 Hf at a mean 2.08 Å in the crystal)", "method": "Every value is calculated by DFT, and not measured, in our plane-wave PAW DFT code. Each is under its method's name: the screened hybrid HSE06; DD-r²SCAN, which is r²SCAN with a share of 1/ε∞ = 0.22 of unscreened exact exchange; the middle-range hybrid HISS; or plain r²SCAN, whose gap is too narrow. The cell has 144 sites, on r²SCAN's lattice, with one mean-value k-point and smooth cutoffs centred on 510 eV (HSE06 and HISS) and 540 eV (DD-r²SCAN and r²SCAN). Each charge's start came from a search of many sites, shapes and spins in r²SCAN and HSE06, on an earlier build. HSE06 relaxed those starts. To find two states that a downhill path joins, one charge's structure is then given the other charge and relaxed. Each method relaxed both states at those spins, and followed each along the line through the minima, with closed shells kept unpolarised. Lower electronic states were searched for at both minima's structures, and not at the other points. The points take a looser SCF tolerance than the default, which moved a test's energy by under 0.2 meV. Where the carrier leaves its orbital on the defect, the difference of the two curves is extended as a straight line. Levels have Kumagai and Oba's correction (Phys. Rev. B 89, 195205), and count from that method's own band edges. The ions beyond the cell are added, as a second vibration that a point charge displaces, to the relaxation energies, Huang–Rhys factors, light, barriers and cross-sections. Cross-sections follow Alkauskas, Yan and Van de Walle (Phys. Rev. B 90, 075202), on each method's anharmonic curves. All take HSE06's electron–phonon coupling with the bands within 26 meV of the edge, uncorrected for the cell's charge, and a point charge's Sommerfeld factor at HSE06's harmonic mean mass. That analysis is by our own code. There is no spin–orbit coupling, dispersion term, vibrational entropy or narrowing of the gap by vibrations.", "lab_check": {"result": "This kind missed most of the marks that were set before it was compared with measurements. Only its levels passed. The figures are HSE06's, mostly for Si, Ge and GaN, and no gate oxide or silicon nitride was checked.", "levels": "Passed in HSE06 and DD-r²SCAN, and missed in the other two. 55 of 57 were found, and missed by 0.13 eV on average (10% of the gap), and by up to 0.67. DD-r²SCAN's missed by 0.13, HISS's by 0.18 and r²SCAN's by 0.28. Differences within a host missed by 0.14 eV, which is 90% of their mean size, though those over 0.2 eV had the right sign in 93% of pairs. The only three in oxides (Ga₂O₃ and ZnO) were all about 0.4 eV too shallow (34 to 71% of their depth). HSE06's gaps of GaN and AlN are 8% too narrow, and the other hybrids' 5 to 16% too wide. Oxides' gaps may be further off.", "relaxation_energies": "Missed. 20 were too large by 0.17 eV on average (53% of the measured mean), as an offset and not a factor, and the other hybrids' were larger still. In GaN about 0.07 eV of that comes from how the measured ones are defined. Changes within a host were good to 28%, and those over 0.1 eV had the right sign in 96% of pairs. Ten phonon energies were 37% too low, largely as they leave out the ions beyond the cell.", "light": "Missed. All 16 energies were too low, by 0.45 eV on average (17%; DD-r²SCAN's missed by 12% and HISS's by 11%) and by up to 1.3 in ZnO, though changes over 0.2 eV within a host all had the right sign. Ten widths in GaN were within 11% on average, but their order was unreliable.", "cross_sections": "Missed badly. 30 of 44 got a value. The 16 that release under three times their relaxation energy were off by a median factor of 10, and by up to 10⁵. The other 14 were off by a median factor of about 6,000, and by up to 10¹⁰ or more, nearly all too low, as were all 7 at attractive centres.", "barriers": "Missed. The cross-sections' own had a value for only 11, which missed by 0.02 eV on average, or as much as their size. Of the 16 classical barriers on the curves, 8 were under 0.1 eV, and the rest were 0.12 to 2.3 eV. So a high barrier or a small cross-section here doesn't show that the real capture is slow."}, "known_error": "A random sample, of 69 levels of 25 defects, was repeated in HSE06 in a cell about twice as large, at one k-point. In gaps over 2 eV the levels moved by 0.3% of the gap on average, the relaxation energies by 1.5% of their mean and the barriers by 5% of theirs. In narrower gaps those were 1.3%, 7% and 27%, the last mostly in a few cases. Cross-sections typically moved under twofold, but at worst by over 10⁵ (in Ge). By the later, fuller set of those repeats, about one in nine distances between the minima, and one in seven Huang–Rhys factors, moved by 10% or more. Searching 26 crossings in all coordinates changed their barriers by about 20% of their mean, and lowered 5 by over 0.1 eV. In a small cell, VASP's HSE06 repeated 172 sums of the two relaxation energies to 0.3% of their mean in the wider gaps, and to 0.5% in the narrower. In one more it ended in another electronic state, and was 55% higher. A barrier that rests on an extended curve is rough. Searching 61 defects again, with three times the random moves, found a lower state at 7 of their 183 stable charges (4%).", "definitions": "Q is the mass-weighted distance along the straight line from the higher charge's minimum (x = 0) to the lower's (x = 1). A charge's relaxation energy is its energy at the other's structure above its own minimum. Its phonon energy is from the cell's curvature along Q about that minimum, and its Huang–Rhys factor counts the phonons in its relaxation. A barrier on the curves is the least classical energy at which the two states meet, with the carrier at its band's edge. Tunnelling or a crossing off the line can make a real activation energy far lower, and a repulsive centre's field adds to it. Marcus's is (released − λ)²/4λ, for the mean relaxation energy λ, where the two are within twofold. A capture is inverted if it releases more than the final charge's relaxation energy. Light's energies are vertical ones, between the level and that band's edge. They're given where they lie in the gap and both charges keep the carrier on the defect, and don't show that it glows. A width is at half height, for a Gaussian. It takes one vibration along the line for all those in the cell, and so is narrower than they would give wherever soft and stiff ones both take part. A cross-section is for direct capture by many phonons alone, into one final structure, and is the coefficient over √(3kT/m), with the density-of-states mass. It leaves out capture through excited or hydrogen-like states, other vibrations, Auger capture and light, so a real one can be far larger. The carrier is taken to be in its band, though many oxides trap holes by themselves. A host's atom between the sites, with an empty site beside it, has sometimes just swung aside by about 1 Å, with its bonds whole. A small v is a vacancy.", "notes_with_values_in_HSE06_unless_they_name_another_method": ["In this host HSE06 traps a hole with no defect, about 0.11 eV from its band's edge. So a defect binds one only by as much as its level is deeper than that.", "Some of these results are doubtful; see the notes after them."], "band_gap_eV": {"HSE06": 5.72, "DD-r²SCAN": 6.58, "HISS": 6.58, "r²SCAN": 4.59}, "level_above_valence_band_eV": {"HSE06": 1.29, "DD-r²SCAN": 1.55, "HISS": 1.67, "r²SCAN": 0.59}, "distance_between_the_minima_u½Å": {"HSE06": 2.49, "DD-r²SCAN": 2.5, "HISS": 2.56, "r²SCAN": 2.29}, "longest_move_of_an_atom_Å": {"HSE06": 0.13, "DD-r²SCAN": 0.12, "HISS": 0.11, "r²SCAN": 0.13}, "part_of_each_relaxation_energy_from_ions_beyond_the_cell_eV": 0.28, "states": [{"charge": 3, "net_spin_μB": 0, "structure_in_HSE06": "One N lies between the sites, with 1 O at 1.24 Å, 1 Si at 1.87 Å and 1 Hf at 2.33 Å. A 3-fold site of O is empty, 1.40 Å from the N and 2.63 Å from the Si. Those two atoms are 1.87 Å apart.", "relaxation_energy_eV": {"HSE06": 1.32, "DD-r²SCAN": 1.38, "HISS": 1.5, "r²SCAN": 1.07}, "phonon_energy_meV": {"HSE06": 39, "DD-r²SCAN": 41, "HISS": 41, "r²SCAN": 38}, "Huang_Rhys_factor": {"HSE06": 30.0, "DD-r²SCAN": 31.0, "HISS": 33.0, "r²SCAN": 24.0}}, {"charge": 2, "net_spin_μB": 1, "structure_in_HSE06": "One N lies between the sites, with 1 O at 1.35 Å, 1 Si at 1.82 Å and 1 Hf at 2.22 Å. One Si lies 0.59 Å from a 7-fold site of Hf, with 4 O at 1.71 to 1.78 Å and 1 N at 1.82 Å. A 3-fold site of O is empty, 1.32 Å from the N and 2.53 Å from the Si. Those two atoms are 1.82 Å apart.", "relaxation_energy_eV": {"HSE06": 1.43, "DD-r²SCAN": 1.49, "HISS": 1.56, "r²SCAN": 1.27}, "phonon_energy_meV": {"HSE06": 39, "DD-r²SCAN": 40, "HISS": 40, "r²SCAN": 39}, "Huang_Rhys_factor": {"HSE06": 33.0, "DD-r²SCAN": 34.0, "HISS": 35.0, "r²SCAN": 29.0}}], "electron_capture": {"reaction": "N_O–Si_Hf(+3) + e⁻ → N_O–Si_Hf(+2)", "centre": "attractive", "energy_released_eV": {"HSE06": 4.43, "DD-r²SCAN": 5.03, "HISS": 4.91, "r²SCAN": 4.0}, "Marcus's_barrier_eV": {"HSE06": 1.69, "DD-r²SCAN": 2.24, "HISS": 1.87, "r²SCAN": 1.71}, "emitted_light_eV": {"HSE06": 3.0, "DD-r²SCAN": 3.54, "HISS": 3.35, "r²SCAN": 2.73}, "its_width_at_0_K_eV": {"HSE06": 0.62, "DD-r²SCAN": 0.64, "HISS": 0.65, "r²SCAN": 0.6}, "absorbed_light_that_frees_the_carrier_eV": {"DD-r²SCAN": 6.41, "HISS": 6.41}, "doubts_on_the_cross_section": "In HSE06 the capture releases over three times its relaxation energy, where one vibration gives far too little, and other routes usually take over. An attractive centre often captures much faster through its hydrogen-like states.", "direct_multiphonon_cross_section_at_300_K_cm²": {"HSE06": "under 1e-24", "DD-r²SCAN": "under 1e-24", "HISS": "under 1e-24", "r²SCAN": "under 1e-24"}, "in_HSE06": {"coupling_eV_per_u½Å": 0.0047, "coupling_taken_at": "N_O–Si_Hf(+2)", "Sommerfeld_factor_at_300_K": 31.0}}, "hole_capture": {"reaction": "N_O–Si_Hf(+2) + h⁺ → N_O–Si_Hf(+3)", "centre": "repulsive", "energy_released_eV": {"HSE06": 1.29, "DD-r²SCAN": 1.55, "HISS": 1.67, "r²SCAN": 0.59}, "barrier_on_the_curves_eV": {"HSE06": 0.0, "DD-r²SCAN": 0.01, "HISS": 0.0, "r²SCAN": 0.07}, "Marcus's_barrier_eV": {"HSE06": 0.0, "DD-r²SCAN": 0.0, "HISS": 0.0, "r²SCAN": 0.07}, "emitted_light_eV": {"DD-r²SCAN": 0.17, "HISS": 0.16}, "absorbed_light_that_frees_the_carrier_eV": {"HSE06": 2.72, "DD-r²SCAN": 3.04, "HISS": 3.22, "r²SCAN": 1.85}, "doubts_on_the_cross_section": "A point charge overstates the repulsion of so heavy or weakly screened a carrier.", "direct_multiphonon_cross_section_at_300_K_cm²": {"HSE06": 3.6e-20, "DD-r²SCAN": 3.3e-20, "HISS": 3.3e-20, "r²SCAN": 3.1e-21}, "its_range_among_the_hybrids_in_decades": 0.0, "in_HSE06": {"coupling_eV_per_u½Å": 0.016, "coupling_taken_at": "N_O–Si_Hf(+3)", "Sommerfeld_factor_at_300_K": 6.9e-06, "coefficient_at_300_K_cm³_per_s": 2.4e-13, "cross_section_cm²": {"150 K": 1.1e-21, "450 K": 1.7e-19}, "its_activation_energy_near_300_K_eV": 0.11}}, "agreement_between_methods": {"the_level_lies": {"in the gap's lower half": "HSE06, DD-r²SCAN, HISS and r²SCAN"}, "the_lower_barrier_on_the_curves_is": {"the hole's": "HSE06, DD-r²SCAN, HISS and r²SCAN"}, "the_electron's_capture_is": {"inverted": "HSE06, DD-r²SCAN, HISS and r²SCAN"}, "the_hole's_capture_is": {"not inverted": "HSE06 and r²SCAN", "inverted": "DD-r²SCAN and HISS"}, "range_of_λ_among_the_hybrids_as_percent_of_its_mean": 11}, "atoms_in_HSE06": {"orbital_that_takes_the_carrier": "By Löwdin's projections at x = 0.5 and one k-point, which can make like atoms differ, it has 58% on N1 (mostly p), 22% on O1 (mostly p) and 6% on O3 (mostly p), and 1% on the half of the atoms that is furthest from the defect.", "bonds_and_near_distances_that_change_most_Å_from_+3_to_+2": ["Hf4–O1 2.328 → 2.185", "O1–N1 1.237 → 1.353", "Hf2–N1 2.332 → 2.217", "Hf3–O3 2.250 → 2.153", "Hf4–O11 2.075 → 2.162", "Hf2–O1 2.146 → 2.071"], "columns": "atom | place at x = 0, in Å from the defect's middle | move to x = 1, in Å | moments at x = 0 and 1, in μB | Bader charges likewise", "nearest_atoms": ["N1 | -0.10 0.11 -0.65 | -0.04 -0.08 0.01 | 0.00 0.65 | -0.20 -0.63", "Si1 | 1.09 0.67 0.68 | -0.10 -0.02 -0.04 | 0.00 0.03 | 3.29 3.27", "O1 | -0.07 0.83 -1.66 | 0.01 0.04 -0.05 | 0.00 0.19 | -0.69 -0.86", "O3 | -0.29 1.61 0.96 | 0.00 0.11 0.06 | 0.00 0.04 | -1.47 -1.51", "O5 | 1.92 1.47 1.97 | -0.03 -0.02 -0.01 | 0.00 0.00 | -1.52 -1.51", "Hf1 | -2.30 -2.45 0.78 | 0.01 0.02 -0.01 | 0.00 0.00 | 2.75 2.75", "O6 | -3.10 -1.30 -0.85 | 0.01 0.02 0.00 | 0.00 0.00 | -1.41 -1.42", "Hf2 | -1.92 -0.18 -2.09 | 0.08 0.03 0.03 | 0.00 0.01 | 2.71 2.72", "O7 | 1.90 -1.34 -1.06 | 0.09 -0.06 -0.02 | 0.00 0.02 | -1.33 -1.34", "O8 | -1.36 -1.49 2.39 | 0.00 0.00 0.00 | 0.00 0.00 | -1.36 -1.36", "O9 | -0.58 -1.60 -2.64 | 0.00 -0.05 -0.03 | 0.00 0.01 | -1.36 -1.36", "O10 | -0.45 -3.26 0.88 | 0.00 0.00 0.00 | 0.00 0.00 | -1.36 -1.36", "Hf3 | 0.30 2.50 2.94 | -0.01 0.00 0.00 | 0.00 0.01 | 2.78 2.77", "Hf4 | 1.25 2.60 -2.40 | -0.05 -0.07 0.04 | 0.00 0.01 | 2.78 2.79", "O11 | 2.23 4.01 -3.56 | 0.00 -0.01 0.01 | 0.00 0.00 | -1.39 -1.40"]}, "curves_in_HSE06": {"columns": "x | Q in u½Å | the cell's energy in eV above its own minimum, of N_O–Si_Hf(+3) | of N_O–Si_Hf(+2). Brackets mark a point that the curve leaves out, as one charge's electrons are changing their state there or before it, and a dash one that wasn't obtained.", "points": ["-1.41 | -3.51 | 2.614 | (6.627)", "-1.06 | -2.62 | 1.413 | 4.939", "-0.71 | -1.75 | 0.612 | 3.384", "-0.35 | -0.88 | 0.150 | 2.119", "0.00 | 0.00 | 0.000 | 1.146", "0.25 | 0.62 | 0.070 | 0.641", "0.50 | 1.24 | 0.274 | 0.283", "0.75 | 1.86 | 0.601 | 0.070", "1.00 | 2.49 | 1.037 | 0.000", "1.35 | 3.36 | 1.805 | 0.138", "2.12 | 5.27 | (3.808) | 1.399", "2.53 | 6.29 | (4.954) | 2.597"]}, "host_crystal": {"primitive_cell_Å": ["5.1136 0.0000 -0.0068", "0.0000 5.1816 0.0000", "-0.8647 0.0000 5.2237"], "supercell_matrix": [[-1, 2, -1], [1, 2, 1], [2, -1, -1]], "nearest_image_Å": 12.4, "means_over_directions_in_r²SCAN": {"optical_permittivity": 4.55, "static_permittivity": 17.6, "mean_longitudinal_optical_phonon_meV": 83}, "masses_of_one_band_and_valley_in_HSE06": {"electron": {"density_of_states": 1.6, "harmonic_mean": 1.3}, "hole": {"density_of_states": 3.1, "harmonic_mean": 2.7}}}, "notes_on_the_results": {"notes_with_values_in_HSE06_unless_they_name_another_method": ["This N_O–Si_Hf(+3) lies 0.86 eV above the lowest that was found at that charge, and so is metastable. The level between the two charges' lowest states is at 2.15 eV from the valence band's edge.", "In N_O–Si_Hf(+3), N has left its site.", "In N_O–Si_Hf(+2), N has left its site."]}, "run_times": ["HSE06 relaxation and search for lower electronic states in our DFT code, 4 runs (144 atoms): 30 to 42 s each on one H100.", "HSE06 in our DFT code: both charges' relaxations, the points of both curves, and the searches for lower electronic states (144 atoms): 252 s on one H100.", "HSE06 relaxation of the perfect supercell, and band edges in the primitive cell, in our DFT code (144 atoms): 19 s on one H200.", "HSE06 electron–phonon couplings with the band edges in our DFT code (144 atoms): 193 s on one H100.", "DD-r²SCAN in our DFT code: both charges' relaxations, the points of both curves, and the searches for lower electronic states (144 atoms): 329 s on one H100.", "DD-r²SCAN relaxation of the perfect supercell, and band edges in the primitive cell, in our DFT code (144 atoms): 17 s on one H200.", "HISS in our DFT code: both charges' relaxations, the points of both curves, and the searches for lower electronic states (144 atoms): 392 s on one H100.", "HISS relaxation of the perfect supercell, and band edges in the primitive cell, in our DFT code (144 atoms): 49 s on one H200.", "r²SCAN in our DFT code: both charges' relaxations, the points of both curves, and the searches for lower electronic states (144 atoms): 1,823 s on 32 vCPUs (AMD EPYC 9755).", "r²SCAN relaxation of the perfect supercell, and band edges in the primitive cell, in our DFT code (144 atoms): 20 s on 32 vCPUs (AMD EPYC)."]}